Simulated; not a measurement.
{"formula": "K3Gd(BH4)6", "space_group": "P2_1/c", "property": "band gap and magnetic moments under pressure", "method": {"name": "r²SCAN, from cells of slightly less and more volume with the shape and atoms relaxed, at 0 K", "program": "dft", "known_error": "In our tests of r²SCAN on nine mostly stiff crystals without moments, the gap's dE/d ln V was on average 1.0 eV from the measured one and its dE/dP 7 meV per GPa, though a soft crystal's error per GPa can be many times that, and those tests say nothing of a magnet's slopes."}, "notes": ["The remaining notes are on the crystal's structure and ground state.", "The gap in r²SCAN is typically 20 to 30% too narrow, by our tests.", "r²SCAN can choose the wrong magnetic order, or give one to a crystal that really has none."], "caution": "Some of these results are doubtful; see the notes after them.", "values": {"gap_slope_with_pressure_meV_per_GPa": -2.8, "gap_slope_with_log_volume_eV": 0.04, "least_direct_gap_slope_with_log_volume_eV": -0.04, "log_moment_slope_with_log_volume": 0.0, "hydrostatic_bulk_modulus_GPa": 13.7}, "structure": {"cell": {"a": 7.705, "b": 8.181, "c": 13.704, "beta": 123.99}, "sites": [["K", "2a", 0, 0, 0], ["K", "4e", 0.2493, -0.0754, 0.7627], ["Gd", "2d", 0.5, 0, 0.5], ["B", "4e", 0.1361, 0.6729, 0.9332], ["B", "4e", 0.2722, 0.2065, 0.9395], ["B", "4e", 0.4015, 0.5277, 0.7693], ["H", "4e", 0.0023, 0.7349, 0.8405], ["H", "4e", 0.0835, 0.2828, 0.3871], ["H", "4e", 0.1454, 0.5256, 0.9179], ["H", "4e", 0.2846, 0.5712, 0.7993], ["H", "4e", 0.1019, 0.688, 0.0089], ["H", "4e", 0.3065, 0.7361, 0.9672], ["H", "4e", 0.3309, 0.0654, 0.9596], ["H", "4e", 0.3536, 0.2236, 0.535], ["H", "4e", 0.328, 0.2294, 0.3801], ["H", "4e", 0.4324, 0.6416, 0.7241], ["H", "4e", 0.3267, 0.0902, 0.2056], ["H", "4e", 0.5706, 0.4852, 0.8573]], "relaxed_in": "r²SCAN", "starting_structure": "a calculated one from the Materials Project"}, "ground_state": {"method": "r²SCAN", "program": "dft", "energy_above_hull_meV_per_atom": 5, "band_gap_eV": 4.29, "magnetic_order": "ferromagnetic", "kind_of_order_is_decided_in_this_method": false}, "notes_on_the_results": {"notes": ["With 2% less and more volume (steps of 0.02 in ln V), and the shape and atoms relaxed, in the same magnetic order, the pressure changes by +0.29 and −0.26 GPa, which is a bulk modulus of 13.7 GPa. Each 1% of volume changes a by 0.36%, b by 0.26% and c by 0.39%, and the angles too.", "The r²SCAN gap changes by 0 meV when squeezed and by +1 meV when stretched, so dE/d ln V is 0.04 eV and dE/dP is −2.8 meV per GPa.", "The least direct gap changes by +1 meV when squeezed and by 0 meV when stretched, so its dE/d ln V is −0.04 eV and its dE/dP is 3.2 meV per GPa.", "The integral of the spin density's size, which is 0.21 μB per atom, changes by −0.01% when squeezed and by +0.01% when stretched, so d ln m/d ln V is 0.00. The net moment doesn't change.", "A slope of under 1 eV in the volume is within the method's error, so even its sign is unsure.", "The remaining notes are on the crystal's structure and ground state.", "The crystal's relaxation moved far from the starting structure.", "The magnetic order is undecided, since the lowest states are too close to rank with confidence. The spins lie 7.7 Å or more apart and hardly couple, so they would be paramagnetic at all but the lowest temperatures."]}, "run_times": {"this_property": ["r²SCAN relaxation in a fixed cell, 9 runs (68 atoms, 60 k-points, spin-polarised): from 48 s (1 step) to 98 s (5 steps) on 16 vCPUs (AMD EPYC), summing to 10 min.", "r²SCAN single point with band energies, 3 runs (68 atoms, 60 k-points, spin-polarised): from 41 s (bands at 22 k-points) to 62 s (bands at 47 k-points) on 16 vCPUs (AMD EPYC), summing to 2.5 min.", "Together these used 3.5 vCPU-hours."]}}